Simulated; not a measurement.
{"formula": "K2CdAu4S4", "space_group": "Ibam", "property": "orbital make-up of the electronic states", "method": {"name": "r²SCAN, with Löwdin's projections of the states", "program": "our DFT code", "known_error": "In our tests on 61 crystals, our DFT code and VASP agreed within 0.05 eV on a centre and 1 point on a share nine times in ten, but another choice of orbitals often changes a share by 10 to 60% of itself, and typically moves a centre by 0.1 eV, or by 0.3 for an early metal's d and 0.7 for a metal's p."}, "notes": ["Our DFT code projects the states on free atoms' orbitals, made orthogonal by Löwdin's method, and our own script averages over energy, so counts and shares are approximate.", "A shell's centre is the mean energy of the middle 80% of its filled states, over all its element's atoms, and its marks are the means around their 10% and 90% points. Its count includes its share of the bonds, so a formally empty shell has one too.", "In our tests against measurement (in arXiv:1505.05245 and arXiv:2007.11150), r²SCAN put the d states of Zn and Cd 1.6 to 3.2 eV too high.", "Energies are from the valence-band top, and states are counted down to −12 eV, or −17 for K 3p, Cd 4d and S 3p. A shell may have gaps between its marks, so its centre is a mean and needn't be a level. Weight in a distant band can pull a mark far out, and the centre too.", "The shares of the highest filled and the lowest empty state are means over any states that are degenerate with them. Those within 0.3 eV can differ, since a flatter band nearby can outweigh that state.", "These states are calculated without spin–orbit coupling, which would split Au 5d.", "The remaining notes are on the crystal's structure and ground state.", "The gap in r²SCAN is typically 20 to 30% too narrow, by our tests.", "With spin–orbit coupling a gap in r²SCAN is usually too narrow, so it needn't be nearer the real one than the gap without."], "caution": "Some of these results are doubtful; see the notes after them.", "structure": {"cell": {"a": 7.027, "b": 10.628, "c": 14.737}, "sites": [["K", "8j", 0.1632, 0.152, 0], ["Cd", "4a", 0, 0, 0.25], ["Au", "8e", 0.25, 0.25, 0.25], ["Au", "8i", 0, 0.5, 0.1363], ["S", "16k", 0.2177, 0.1117, 0.3703]], "relaxed_in": "r²SCAN", "starting_structure": "a measured one from the Crystallography Open Database"}, "values": {"filled_shells": {"K 3p": {"electrons_per_atom": 6.0, "centre_eV": -13.67, "lower_mark_eV": -13.9, "upper_mark_eV": -13.3}, "Cd 4d": {"electrons_per_atom": 10.0, "centre_eV": -8.12, "lower_mark_eV": -8.2, "upper_mark_eV": -7.8}, "Au 5d": {"electrons_per_atom": 9.6, "centre_eV": -3.01, "lower_mark_eV": -4.8, "upper_mark_eV": -1.4}, "S 3p": {"electrons_per_atom": 4.9, "centre_eV": -2.82, "lower_mark_eV": -5.6, "upper_mark_eV": -0.7}}, "shares_within_0.3_eV_of_the_valence_band_top_percent": {"S 3p": 65, "Au 5d": 28, "Cd 4d": 2, "the rest": 5}, "shares_within_0.3_eV_of_the_conduction_band_bottom_percent": {"S 3p": 13, "Au 5d": 4, "the rest": 83}, "shares_of_the_highest_filled_state_percent": {"S 3p": 68, "Au 5d": 27, "Cd 4d": 2, "the rest": 4}, "shares_of_the_lowest_empty_state_percent": {"S 3p": 15, "Au 5d": 1, "the rest": 84}}, "ground_state": {"method": "r²SCAN", "program": "our DFT code", "energy_above_hull_meV_per_atom": 0, "magnetic_order": "none"}, "notes_on_the_results": {"notes": ["The highest energy at which K 3p holds most of the states is −13.49 eV, with no empty range between that and the next filled states.", "The rest of the states lies in shells that aren't named, such as most elements' outer s, or in no orbital, as between the atoms. At the conduction-band bottom it is so large that the named shells are a poor description. Most metals' empty p shells aren't projected on, so their neighbours' counts and shares take in part of that weight.", "The remaining notes are on the crystal's structure and ground state.", "The ground state's band edges weren't searched for again with spin–orbit coupling, so its gap with that may be too wide."]}, "run_times": {"this_property": ["Our DFT code, r²SCAN single point with density of states (22 atoms, 5×5×5 k-mesh, 10×10×10 k-mesh for the density of states): 1.8 min on 16 vCPUs (AMD EPYC)."]}}